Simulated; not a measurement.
{"formula": "ScZn4Al", "space_group": "C2/m", "property": "optical response and colour of a metal", "method": {"name": "r²SCAN", "program": "dft", "known_error": "In our tests on 21 metals, its reflectance near 633 nm missed the measured one by 4 percentage points in the median, but by 19 to 28 in copper, TiN and AuAl₂, and in an earlier test by 38 in VN."}, "notes": ["The spectrum is that of independent particles, without local fields or spin–orbit coupling. The free electrons' damping isn't calculated, but taken as 0.1 eV. The transitions between bands are smeared by 0.1 eV, and their lifetimes, which would smooth peaks and dips, are left out.", "A reflectance is a flat surface's at normal incidence, and the colour is that of its mirror reflection in daylight. They and ε are means over polarisations. The film is free-standing and has that mean ε, and the sunlight is AM1.5G. The sphere is far smaller than the wavelength, and a value for a range is a mean over photon energy. The dip is the lowest clear local minimum from 390 to 750 nm, and its place is only rough.", "The lowest plasmon is taken as the first energy at which ε₁ rises through zero with an ε₂ under 2, or under 5 if that zero is sharp. The strongest peak of energy loss can lie far higher. Over 8 eV ε₁ often grazes zero, so the plasmon can be many eV wide, and another zero could have counted. Its energy hasn't been tested against measurement."], "structure": {"cell": {"a": 4.365, "b": 7.47, "c": 5.848, "beta": 95.15}, "sites": [["Sc", "2a", 0, 0, 0], ["Zn", "8j", 0.0301, 0.3321, 0.2474], ["Al", "2c", 0, 0, 0.5]], "relaxed_in": "r²SCAN", "starting_structure": "a calculated one from the Alexandria database"}, "values": {"unscreened_plasma_energy_of_free_electrons_eV": 5.91, "least_unscreened_plasma_energy_over_polarisations_eV": 5.32, "polarisation_of_plasmon_and_onset": "in the direction in which the crystal conducts best", "lowest_plasmon_eV": 13.93, "interband_onset_eV": null, "reflectance_percent": {"450 nm": 58, "550 nm": 60, "633 nm": 60, "650 nm": 60}, "permittivity_at_633_nm": {"ε1": -3.3, "ε2": 26}, "dip_in_reflectance": {"wavelength_nm": 430, "reflectance_percent": 57}, "interband_ε2": {"0.5 eV": 37, "0.75 eV": 30, "1 eV": 27, "1.25 eV": 32, "1.5 eV": 30, "2 eV": 25, "3 eV": 19, "5 eV": 7.4}, "plasmonic_quality_−ε1/ε2_at_633_nm": 0.13, "colour_CIELAB": {"L*": 82, "a*": -1, "b*": 1, "C*": 1}, "sunlight_absorbed_by_an_opaque_piece_percent": 36, "daylight_through_a_10_nm_film_percent": 18, "width_of_hyperbolic_range_eV": 0.0, "absorption_of_a_small_sphere_in_water_um2_per_um3": {"400 to 700 nm": 12, "700 to 1350 nm": 4.3}, "mean_interband_ε2_from_800_to_2500_nm": 31}, "ground_state": {"method": "r²SCAN", "program": "dft", "energy_above_hull_meV_per_atom": 45, "magnetic_order": "none"}, "notes_on_the_results": {"notes": ["The free electrons' plasma energy is 5.91 eV (6.9 at 6° from c, 5.4 along b and 5.3 nearly perpendicular to the bc plane). The plasmon is given for light polarised in the direction in which the crystal conducts best. With the transitions between bands, the lowest plasmon lies at 13.93 eV, where that polarisation's ε₁ rises through zero and ε₂, with the free electrons' part, is 0.43.", "Up to 8 eV, the mean ε₂ of the transitions between bands has a local peak of 33 at 1.3 eV. For light polarised in the direction in which the crystal conducts best, the ε₂ of the transitions between bands is already over 1 at 0.3 eV, the lowest energy that is looked at, so no onset is given. A clear window, in which it stays under 1 just above the plasmon, is looked for only where the plasmon lies under 5 eV.", "At 633 nm, depending on the polarisation, the reflectance runs from 56 to 63%, a contrast of 8 points by the unrounded values.", "The absorption of a small sphere of it in water has no strong, clear peak between 0.5 and 5 eV, but rises to 58 μm² per μm³ by 5 eV. The sphere's plasmon needs ε₁ near −3.5 and a small ε₂.", "From 1.02 eV to 1.87 eV, ε₁ is negative for one polarisation and positive for another. But to count as hyperbolic it has to be larger in size than ε₂ in both, and no such range is 0.05 eV wide. Within that stretch it comes nearest at 1.20 eV, where ε is −19 + 37i at 27° from c and 7.1 + 32i at 32° from a."]}, "run_times": {"this_property": ["r²SCAN single point with independent-particle optics (6 atoms, 700 k-points, 175-point k-mesh for the optics, 67 bands, k·p interpolation between the k-points): 59 s on 4 vCPUs (AMD EPYC)."]}}